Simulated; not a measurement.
{"formula": "MnCo2Zn", "space_group": "P4/mmm", "property": "plasma frequency and Fermi velocity", "method": {"name": "r²SCAN", "program": "The DFT code and BoltzTraP2 26.3.1", "known_error": "In our tests on 28 metals, its plasma frequencies missed the measured ones by 13% in the median and were mostly too high, most of all in the magnets Fe and FeSn, at 1.7 and 2.6 times the measured."}, "notes": ["BoltzTraP2 interpolated the bands from 1309 irreducible k-points. The sums over the Fermi surface are at 300 K, without spin–orbit coupling. The plasma frequency is Drude's, unscreened. All electrons are taken to have one mean free path λ, which isn't calculated. Correlations that make electrons heavier are left out.", "These are the figures of the magnetic order that is given, and can change much with that order.", "The remaining notes are on the crystal's structure and ground state.", "r²SCAN puts the magnetic metals Cr, Fe and Co too low in energy beside many of their compounds, so one that has been made can seem unstable, most of all where that element is among its competing phases.", "r²SCAN can give a metal moments that are too large, or that the real one lacks, and can choose the wrong order."], "caution": "The crystal's structure or ground state is in some doubt; see the notes after the results.", "structure": {"cell": {"a": 2.87, "c": 5.625}, "sites": [["Mn", "1a", 0, 0, 0], ["Co", "2h", 0.5, 0.5, 0.2437], ["Zn", "1b", 0, 0, 0.5]], "relaxed_in": "r²SCAN", "starting_structure": "a calculated one from the Alexandria database"}, "values": {"plasma_frequency_eV": 3.33, "rms_fermi_velocity_1e5_m_per_s": 2.04, "resistivity_times_mean_free_path_1e-16_ohm_m2": 11.2, "lowest_plasma_frequency_eV": 1.85, "highest_plasma_frequency_eV": 3.87, "resistivity_times_mean_free_path_along_best_axis_1e-16_ohm_m2": 8.1, "resistivity_times_mean_free_path_along_worst_axis_1e-16_ohm_m2": 46.5}, "ground_state": {"method": "r²SCAN", "program": "dft", "energy_above_hull_meV_per_atom": 138, "magnetic_order": "antiferromagnetic", "kind_of_order_is_decided_in_this_method": false}, "notes_on_the_results": {"notes": ["The plasma frequency is 3.87 eV in the ab plane and 1.85 along c, with a root mean square of 3.33. On their own k-mesh, these sums have 1.18 states per eV and atom at the Fermi level.", "The resistivity times λ is 8.10 × 10⁻¹⁶ Ω m² in the ab plane and 46.5 along c, with a harmonic mean of 11.2.", "The remaining notes are on the crystal's structure and ground state.", "The magnetic order is undecided, since the lowest states are too close to rank with confidence."]}, "run_times": {"this_property": ["r²SCAN single point with band energies, 8 runs (8 atoms, 2,304 k-points, spin-polarised): from 15 s (bands at 90 k-points) to 38 s (bands at 654 k-points) on 16 vCPUs (AMD EPYC), summing to 3.4 min.", "BoltzTraP2, band interpolation and Boltzmann transport, 4 runs (8 atoms, 16 bands): from 6 s (207 irreducible k-points) to 16 s (1,309 irreducible k-points) on 4 vCPUs (Intel Xeon), summing to 43 s.", "Together these used 57 vCPU-minutes."]}}